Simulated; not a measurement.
{"formula": "Eu2YbTaO6", "space_group": "C2/m", "property": "Mössbauer parameters", "of": {"nucleus": "151Eu"}, "method": {"name": "r²SCAN", "program": "dft", "known_error": "In our tests its isomer shifts missed 26 measured ones by 1.3 mm/s on average, of a range of 14."}, "notes": ["The parameters are for atoms at rest. Velocities are for the γ ray of 21.54 keV. The coupling is eQVzz, for the ground level's tabulated quadrupole moment Q of +903 mb (Stone, IAEA, INDC(NDS)-0833, 2021).", "The isomer shift is against EuF₃, from the density at the nucleus by a straight line that is fitted to the measured shifts of 26 sites. It spreads the shifts of Eu(II) about half as widely again as they are measured. For Eu(III) it has held only in oxides and a fluoride. Beside Cl and Br, r²SCAN left that ion partly divalent, and its shift 4 mm/s too low. We haven't compared this nucleus's calculated couplings with measured ones.", "Spin–orbit coupling is left out, which can move the gradients at and beside Eu, Yb and Ta. In our tests it moved some heavy elements' by next to nothing, and Bi's in Bi₂Se₃ by over half.", "The gradients are those of the magnetic state, whose order, uneven filling of the orbitals or slight distortion can give a site a gradient or an asymmetry that the structure's symmetry forbids.", "In a metal, Eu that is really trivalent or of intermediate valence can come out too nearly divalent, with a shift that is several mm/s too low.", "The remaining notes are on the crystal's structure and ground state.", "r²SCAN can make the volume of a compound of divalent Eu 5% too small. r²SCAN binds trivalent Yb too weakly, by about 0.6 eV for each Yb atom beyond its usual error, and divalent YbCl₂ by 0.4, in our tests against measurement. It also puts Yb's filled 4f levels too high, which narrows the gap of a compound of divalent Yb or closes it.", "r²SCAN can give a metal moments that are too large, or that the real one lacks, and can choose the wrong order."], "caution": "The crystal's structure or ground state is in some doubt; see the notes after the results.", "values": {"sites": {"Eu": {"isomer_shift_mm_per_s": -10.5, "quadrupole_coupling_mm_per_s": -17.19, "Vzz_1e21_V_per_m2": -13.7, "asymmetry": 0.62, "Vzz_axis": "along c (towards a neighbouring O)"}}}, "structure": {"cell": {"a": 9.956, "b": 5.796, "c": 5.831, "beta": 124.69}, "sites": [["Eu", "4i", 0.2477, 0, 0.7283], ["Yb", "2a", 0, 0, 0], ["Ta", "2d", 0, 0.5, 0.5], ["O", "4i", 0.2689, 0, 0.1648], ["O", "8j", 0.0597, 0.2605, 0.3274]], "relaxed_in": "r²SCAN", "starting_structure": "a calculated one from the Alexandria database"}, "ground_state": {"method": "r²SCAN", "program": "dft", "energy_above_hull_meV_per_atom": 18, "magnetic_order": "ferrimagnetic", "kind_of_order_is_decided_in_this_method": false}, "notes_on_the_results": {"notes": ["No hyperfine field is given, since in our tests at Eu and Gd its contact part was 3 to 8 times the whole measured field.", "The remaining notes are on the crystal's structure and ground state.", "The crystal lies 18 meV per atom above another structure of this formula, one built by analogy with a form of Sr₂YbTaO₆, in space group P2_1/c.", "The magnetic order is undecided, since the lowest states are too close to rank with confidence.", "r²SCAN puts europium's filled 4f states too high, which often closes a gap, and then makes its magnetic order unreliable. In that functional the crystal's electrons nearly fill whole bands, so the real one may well be a semiconductor.", "Spin–orbit coupling takes the ground state's density of states at the Fermi level from 1.17 to 1.45 per eV per atom. So large a change may come from a sharp peak, and is then unreliable."]}, "run_times": {"this_property": ["r²SCAN single point with electric field gradients, 2 runs (10 atoms, spin-polarised): 2.4 min (11×11×11 k-mesh) and 15 min (14×14×14 k-mesh) on 16 vCPUs."]}}